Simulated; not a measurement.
{"film": "amorphous InGaZnO₄", "guest": "Cd", "method": "Plane-wave PAW DFT in our DFT code, at Γ, in fixed periodic cells with one added atom of the guest. Many starts were proposed by a learned potential, and r²SCAN found every structure here, with a cutoff of 330 eV, coarse grids and a held total spin. Energies are single points at those structures, with a free spin and the program's search for lower electronic states, in r²SCAN, r²SCAN+rVV10 and PBEsol at 570 eV, and in HSE06 and DD-PBE0 at 510 eV. (The cutoffs are smooth, and the program's warnings quote their upper ends, 10% higher.) Another method may prefer another site, spin or path than r²SCAN's. DD-PBE0 is PBE0 with 1/ε∞ of exact exchange, here 0.25. A full shell with a wide gap was tested for a magnetic state only in r²SCAN. There is no spin–orbit coupling, and no thermal or zero-point term. A cell's highest filled and lowest empty Kohn–Sham levels are given where they lie at the guest, shifted for its images, which can put them outside the gap.", "cells": "The film is modelled by 6 periodic cells, with no surface, which were chosen from 8 for a low energy and a wide gap. First the learned potential PET-MAD-S 1.6 quenched them from the melt at a median rate of about 60 K/ps, with springs to keep hot anions from pairing. r²SCAN, in an earlier build of our DFT code, then aged each by keeping whichever of over 100 local disturbances lowered it, and r²SCAN+rVV10 relaxed it to zero stress. This record uses 3 of them.", "check_against_measurements": "We found no measured energy of solution or charge level to check these against. Ten ions' bonds in silica, two silicate glasses and As₂Se₃ were a mean of 3.7% from those in X-ray absorption, and mostly too long, which missed our mark of 3%. The measured ions have compensating charges nearby, which these lack, and six are in a glass of another composition.", "known_errors": "Cells scatter by a median 0.14 eV, and in 10 trials another seed's first search moved the stablest energy by a mean of 0.15 eV (each about 6% of a typical one), and at worst by 0.65 eV. In cells four times as large, 9 energies at charge +1 moved by a mean of 0.02 eV (about 1%), 16 at +2 by 0.10 eV (2%), and 10 at higher charges by 0.25 eV (5%), and at worst by 0.53 eV. About a tenth of charged sites have a potential that is centred away from the guest, and can be further off. VASP's r²SCAN, at the same structures, differed from 21 energies of solution by a mean of 0.04 eV (1.5%). A search twice as hard found a site over 0.1 eV lower for 16 of 81 charges, and ended that much higher for 3. Real films have rarer and deeper sites, and other defects, than a few small cells do, and their density may differ.", "film_alone": {"atoms_in_a_cell": {"Ga": 15, "In": 15, "O": 60, "Zn": 15}, "density_g_per_cm3": 6.12, "r²SCAN_permittivity_at_Γ_as_a_median_of_three_cells": {"static": 12.6, "optical": 3.97}, "gap_at_Γ_eV": {"r²SCAN": 1.51, "r²SCAN+rVV10": 1.47, "PBEsol": 0.96, "HSE06": 2.66, "DD-PBE0": 3.38}}, "definitions": "An energy of solution is that of moving one atom from its own crystal (hcp Cd, relaxed in each semilocal method on a dense mesh), or from the vacuum, to the lowest site found in a cell. Any electrons go to or from the middle of that method's gap. A real contact sets another Fermi level, and each eV higher adds the charge × 1 eV, so a negative energy needn't mean that the metal dissolves. A charge is the whole cell's, and needn't be the guest's oxidation state. Its images are corrected by Kumagai and Oba's scheme. Charges from 0 to +2 were tried. A learned potential relaxed over 100 starts in a cell, in its voids and its bonds, and at each charge r²SCAN relaxed the lowest few and some others. In cell 1 r²SCAN also started from low sites found there for Ca, Ag and Co. In cell 2 r²SCAN also started from low sites found there for Ca, Ag and Pt. In cell 3 r²SCAN also started from low sites found there for Au, Pb and Ca. The guest replaces no atom, so a slow reaction with the film could end lower. A charge has values only if r²SCAN leaves no loose electron, hole or spin in the film in at least half of the cells, though the film's own bonds may take up or give a pair of electrons. A level under 0 or over the gap lies in a band. Two of the film's atoms count as bonded up to 0.33 Å over their covalent radii's sum, unless both are Si, Ge, B or P and they share two or more N, O or C neighbours. A bond is listed as broken or made only if their distance also changes by over 0.5 Å, and a metal's contacts with metals, Si or Ge aren't listed.", "stablest_charge_at_mid-gap": {"r²SCAN": "+2", "r²SCAN+rVV10": "+2", "PBEsol": "+2", "HSE06": "+2", "DD-PBE0": "+2"}, "its_mean_energy_of_solution_eV": {"from_its_crystal": {"r²SCAN": -2.21, "r²SCAN+rVV10": -2.44, "PBEsol": -2.13}, "from_the_free_atom": {"r²SCAN": -3.28, "r²SCAN+rVV10": -3.77, "PBEsol": -3.33, "HSE06": -3.35, "DD-PBE0": -3.44}}, "methods_agree_on": {"the_sign_from_its_crystal": true, "the_sign_from_the_free_atom": true}, "by_charge": {"+2": {"mean_from_its_crystal_eV": {"r²SCAN": -2.21, "r²SCAN+rVV10": -2.44, "PBEsol": -2.13}, "mean_from_the_free_atom_eV": {"r²SCAN": -3.28, "r²SCAN+rVV10": -3.77, "PBEsol": -3.33, "HSE06": -3.35, "DD-PBE0": -3.44}, "r²SCAN_lowest_sites": {"cell 1": {"from_its_crystal_eV": -1.98, "charge_correction_in_that_eV": 0.4, "film's_bonds_changed": {"broken": {"Ga–O": 2, "Zn–O": 5}, "made": {"Ga–O": 2, "Zn–O": 3}}, "neighbours_Å": "O 2.18, O 2.19, O 2.27, O 2.27, O 2.36, O 2.48", "guest's_Bader_charge_e": 1.35, "cell's_moment_μB": 0, "highest_filled_level": {"over_the_film's_valence_edge_eV": -0.38, "share_on_the_guest": 0.09}, "atoms_within_3.6_Å_of_the_guest_xyz": "O -1.25 1.66 0.64; O 0.63 -1.41 -1.55; O 1.63 1.25 -0.97; O -1.55 -1.61 0.39; O 1.16 0.57 1.97; O -1.62 0.19 -1.87; Ga -0.60 -1.04 -3.03; In -0.20 2.35 2.28; In -0.50 -3.18 -0.69; Zn 3.25 0.46 -0.30; Ga 0.43 -0.64 3.21; Zn 1.02 3.08 -0.67; O 3.03 -1.40 0.11; In -3.07 -1.08 -0.98; Ga -1.56 1.87 -2.48; O 1.33 -2.18 2.42; Ga 2.34 -2.20 -1.47"}, "cell 2": {"from_its_crystal_eV": -2.41, "charge_correction_in_that_eV": 0.63, "film's_bonds_changed": {"broken": {"Ga–O": 2, "In–O": 7, "Zn–O": 8}, "made": {"Ga–O": 2, "In–O": 10, "Zn–O": 6}}, "neighbours_Å": "O 2.18, O 2.22, O 2.25, O 2.26, O 2.56", "guest's_Bader_charge_e": 1.3, "cell's_moment_μB": 0, "atoms_within_3.6_Å_of_the_guest_xyz": "O 0.33 -2.06 0.66; O -1.00 1.77 -0.90; O 2.16 0.60 0.26; O -1.21 1.06 1.59; O -0.77 -1.10 -2.18; O 1.49 0.49 -2.39; Zn -1.96 0.51 -2.10; O -2.73 -1.23 -0.31; In -1.19 -2.71 -0.88; O 1.04 0.11 2.99; Ga 2.51 -0.07 1.94; Ga 0.08 1.69 2.78; Ga -1.87 2.64 0.60; In 0.47 2.38 -2.30; Ga 0.64 -0.86 -3.29; In 3.21 -0.35 -1.44"}, "cell 3": {"from_its_crystal_eV": -2.25, "charge_correction_in_that_eV": 0.27, "film's_bonds_changed": {"broken": {"Ga–O": 5, "Zn–O": 6}, "made": {"Ga–O": 2, "Zn–O": 5}}, "neighbours_Å": "O 2.15, O 2.17, O 2.19, O 2.37", "guest's_Bader_charge_e": 1.3, "cell's_moment_μB": 0, "atoms_within_3.6_Å_of_the_guest_xyz": "O 1.21 1.68 -0.55; O -1.70 -1.14 -0.74; O -0.04 0.03 2.19; O 1.31 -1.95 -0.32; Zn -0.22 -2.19 -1.59; O 2.80 -0.06 1.21; O -1.91 1.79 -1.65; Ga 2.89 1.35 0.08; O -2.76 1.09 1.40; O -1.00 2.99 0.95; Ga 0.55 3.33 0.06; Ga -2.46 2.31 0.01; In -0.99 1.81 2.76; Zn -1.03 -1.51 2.98; O 0.19 -1.34 -3.27; In -3.39 -0.82 0.59; In 1.85 -0.65 3.00"}}}}, "charges_with_no_value": {"0": "In r²SCAN an electron lies in the film, away from the guest, in most or all of the cells.", "+1": "In r²SCAN an electron lies in the film, away from the guest, in most or all of the cells."}, "doubts": ["Some of these results are doubtful; see the notes after them."], "notes_on_the_results": {"doubts": ["At charge +2 in cell 2, the film ends 0.19 eV lower in r²SCAN once the guest is taken out again, and that gain isn't counted."]}, "run_times": ["the guest's starting places, by geometry alone, 3 runs: 7 to 16 s each on 4 vCPUs (Intel Xeon).", "relaxations with a learned potential, and not DFT, 18 runs (106 atoms): 5 to 21 s each on one shared H100.", "relaxations at each charge, in r²SCAN at the searches' cutoff, in our DFT code, 3 runs (106 atoms): 451 to 1,305 s each on 8 vCPUs (AMD EPYC, Intel Xeon).", "relaxations at each charge, in r²SCAN at the searches' cutoff, in our DFT code, 5 runs (106 atoms): 2 to 163 s each on 4 vCPUs (AMD EPYC).", "relaxations of the film with the guest taken out, in r²SCAN at the searches' cutoff, in our DFT code, 4 runs (105 atoms): 47 to 250 s each on 4 vCPUs (AMD EPYC, AMD EPYC 9755).", "single points in r²SCAN, with the search for lower states, in our DFT code, 4 runs (105 atoms): 63 to 125 s each on 8 vCPUs (AMD EPYC 9755, Intel Xeon).", "single points in r²SCAN, then r²SCAN+rVV10, then PBEsol, with the search for lower states, in our DFT code, 6 runs (105 to 106 atoms): 70 to 196 s each on 8 vCPUs (AMD EPYC, AMD EPYC 9755, Intel Xeon).", "single points in HSE06, then DD-PBE0, with the search for lower states, in our DFT code, 3 runs (105 atoms): 19 to 26 s each on one H200.", "single points in HSE06, then DD-PBE0, with the search for lower states, in our DFT code, 3 runs (106 atoms): 28 to 40 s each on one H100.", "the free atom in r²SCAN, in our DFT code (1 atoms): 21 s on 8 vCPUs (AMD EPYC).", "the free atom in r²SCAN+rVV10, in our DFT code (1 atoms): 33 s on 8 vCPUs (AMD EPYC).", "the free atom in PBEsol, in our DFT code (1 atoms): 8 s on 8 vCPUs (AMD EPYC).", "the free atom in HSE06, in our DFT code (1 atoms): 29 s on 8 vCPUs (AMD EPYC).", "the free atom in DD-PBE0, in our DFT code (1 atoms): 46 s on 8 vCPUs (AMD EPYC).", "the guest's own crystal, relaxed in r²SCAN, in our DFT code (2 atoms): 21 s on 8 vCPUs (AMD EPYC).", "the guest's own crystal, relaxed in r²SCAN+rVV10, in our DFT code (2 atoms): 26 s on 8 vCPUs (AMD EPYC).", "the guest's own crystal, relaxed in PBEsol, in our DFT code (2 atoms): 16 s on 8 vCPUs (AMD EPYC)."]}